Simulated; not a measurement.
{"formula": "Lu2Ti4O11", "space_group": "C2/c", "property": "point defect", "of": {"defect": "Cr on Ti's site", "site": ["Ti", "8f", 0.1118, 0.0161, 0.8236]}, "method": {"name": "HSE06 supercell at one k-point, with the atoms held where r²SCAN left them after a search in PBEsol, and corrected for its size", "program": "VASP 6.6.1, with our DFT code for the band gap and the permittivities, and pydefect 0.10.1 for the correction", "known_error": "Twelve levels of V to Ni in five semiconductors, none an oxide or halide, lay 0.2 eV too near the valence band on average and up to 0.75."}, "notes": ["The remaining notes are on the crystal's structure and ground state.", "In a wide-gap oxide of Ti, V, Nb, Ta, Mo or W, the gap in r²SCAN is typically 0 to 15% below the measured edge of absorption, by our tests."], "caution": "Some of these results are doubtful; see the notes after them.", "structure": {"cell": {"a": 13.235, "b": 4.991, "c": 12.79, "beta": 111.08}, "sites": [["Lu", "8f", 0.1883, -0.0021, 0.1156], ["Ti", "8f", 0.0319, 0.4815, 0.4031], ["Ti", "8f", 0.1118, 0.0161, 0.8236], ["O", "4e", 0, 0.6819, 0.25], ["O", "8f", 0.0427, 0.1607, 0.1681], ["O", "8f", 0.0763, 0.3504, 0.5551], ["O", "8f", 0.1275, 0.2024, 0.9545], ["O", "8f", 0.1641, 0.3103, 0.39], ["O", "8f", 0.2202, 0.1539, 0.7885]], "relaxed_in": "r²SCAN", "starting_structure": "a guess, made by putting other elements into another crystal's structure, and relaxing or resizing it with learned potentials"}, "values": {"stable_charges": null, "transition_levels": null}, "ground_state": {"method": "r²SCAN", "program": "our DFT code", "energy_above_hull_meV_per_atom": 5, "magnetic_order": "none"}, "notes_on_the_results": {"notes": ["Charges from +2 to −4 were calculated, in a supercell of 102 atoms whose images lie 10.0 Å apart. There, at one mean-value k-point, away from Γ, VASP relaxed 40 defect structures with PBEsol, and then, with r²SCAN, the best at each charge that the defect held. A relaxation stops, often at its first step in the second functional, once it is predicted to gain under 4 meV more in the first or 8 meV in the second, and that gain is counted. One that runs out of steps may have up to 50 meV left. The size correction (after Kumagai and Oba) uses a static permittivity of 18 to 47 by axis. Of two sites it is on the one that is lowest at a charge of +2, by 0.48 eV in PBEsol. Its other charges were started only there, and on another site its levels may differ.", "VASP then ran HSE06 on seven of the defect's structures and on the perfect cell, with the atoms held. Those are the states that were stable in r²SCAN or might become so, with any other spin that lay lowest in PBEsol but that neither of the two could hold, and the hybrid hasn't tested any other charge. The valence-band top is the perfect cell's highest level, moved by r²SCAN's step from its k-point to the true top, and the gap of 4.8 eV is HSE06's by our DFT code.", "Its levels in HSE06 aren't settled, since not every run finished soundly.", "Counting from the valence-band top, the study from r²SCAN's energies, in the same gap, has (+2/+1) at 1.55 eV; (+1/0) at 2.17 eV; (0/−1) at 2.82 eV.", "These further numbers aren't settled. A state at a charge of −2 isn't counted, since some of the charge is in a band. A state at a charge of −4 isn't counted, since a carrier is held only weakly or loosely, and a distortion that wasn't calculated might trap it. If they are counted, then by HSE06's own states, at +2, +1, 0, −1, −2 and −4, (+2/+1) lies 1.00 eV above the valence-band top, (+1/0) lies 1.75 eV above the valence-band top, (0/−1) lies 2.22 eV below the conduction-band bottom, (−1/−2) lies 0.16 eV below the conduction-band bottom and (−2/−4) lies 0.04 eV below the conduction-band bottom. The energy of so spread an electron depends on the cell. At its one k-point, the perfect crystal's lowest empty level lies 0.00 eV above the conduction-band bottom, and the electron gains up to 0.11 eV by exchange with itself."]}, "run_times": {"this_property": ["Our DFT code, r²SCAN single point (34 atoms, 30 k-points): 36 s on 4 vCPUs (Intel Xeon).", "Our DFT code, HSE06 single point with band energies (34 atoms, 25 k-points, bands at 5 k-points): 3.6 min on 16 vCPUs (AMD EPYC).", "Our DFT code, r²SCAN single point with band energies (34 atoms, 54 k-points, bands at 4 k-points): 7 s on 16 vCPUs (AMD EPYC).", "Our DFT code, r²SCAN DFPT Γ-point phonons, permittivity and Born charges with their ground state (34 atoms, 30 k-points, further k-points of its own for the field's response): 2.1 min on 16 vCPUs (AMD EPYC).", "pydefect, finite-size charge corrections, 43 runs: 2 to 4 s each on 4 vCPUs, summing to 1.8 min.", "Its runs, timed or not, include those on the perfect crystal, and the semilocal search for the defect's structures."]}}